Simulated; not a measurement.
{"formula": "Rb4P2Se9", "space_group": "C2/c", "property": "electric field gradients and quadrupole couplings", "method": {"name": "r²SCAN+rVV10", "program": "dft", "known_error": "In our tests on 74 crystals, 83 quadrupole couplings of various elements lay typically 10% from the measured ones, and within 25% four times in five, though small ones can be far off."}, "notes": ["The gradients are for atoms at rest. Vzz is the tensor's principal value of largest size. A coupling is the size of eQVzz/h, for the isotope's tabulated quadrupole moment Q (Stone, IAEA, INDC(NDS)-0833, 2021). A site's number counts its element's sites in the structure's order.", "The remaining notes are on the crystal's structure and ground state.", "The gap in r²SCAN+rVV10 is typically 20 to 30% too narrow, by our tests."], "values": {"sites": {"Rb1": {"Vzz_1e21_V_per_m2": -1.54, "asymmetry": 0.75, "Vzz_axis": "towards a neighbouring Se", "isotope": "87Rb", "quadrupole_coupling_size_MHz": 4.97, "highest_NQR_line_MHz": 2.7}, "Rb2": {"Vzz_1e21_V_per_m2": 3.45, "asymmetry": 0.78, "Vzz_axis": "at 89° to its shortest bond (to Se)", "isotope": "87Rb", "quadrupole_coupling_size_MHz": 11.1, "highest_NQR_line_MHz": 6.11}, "P": {"Vzz_1e21_V_per_m2": 3.56, "asymmetry": 0.41}, "Se1": {"Vzz_1e21_V_per_m2": -59.0, "asymmetry": 0.44}, "Se2": {"Vzz_1e21_V_per_m2": -49.9, "asymmetry": 0.67}, "Se3": {"Vzz_1e21_V_per_m2": 48.5, "asymmetry": 0.11}, "Se4": {"Vzz_1e21_V_per_m2": 48.0, "asymmetry": 0.15}, "Se5": {"Vzz_1e21_V_per_m2": 45.7, "asymmetry": 0.19}}}, "structure": {"cell": {"a": 9.637, "b": 10.46, "c": 19.058, "beta": 93.27}, "sites": [["Rb", "8f", 0.0319, 0.2501, 0.4748], ["Rb", "8f", 0.1593, 0.0897, 0.8219], ["P", "8f", 0.2382, 0.0065, 0.617], ["Se", "4e", 0, 0.3992, 0.25], ["Se", "8f", 0.0237, 0.4796, 0.8535], ["Se", "8f", 0.1276, 0.1309, 0.1777], ["Se", "8f", 0.1806, 0.2009, 0.6423], ["Se", "8f", 0.2485, 0.4679, 0.9951]], "relaxed_in": "r²SCAN+rVV10", "starting_structure": "a calculated one from the Materials Project"}, "ground_state": {"method": "r²SCAN+rVV10", "program": "dft", "energy_above_hull_meV_per_atom": 0, "magnetic_order": "none"}, "run_times": {"this_property": ["r²SCAN+rVV10 single point with electric field gradients (30 atoms, 48 k-points): 32 s on 16 vCPUs (AMD EPYC)."]}}